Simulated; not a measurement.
{"formula": "La2ZnMnO6", "space_group": "C2/m", "property": "infrared spectrum", "method": {"name": "r²SCAN+U (U = 1.7 eV on Mn), from the harmonic vibrations at Γ and the Born charges, with those charges from Berry phases, and with the electronic permittivity in HSE06", "program": "dft", "known_error": "In our tests of r²SCAN on 200 measured infrared and Raman lines of 41 crystals, half of the frequencies were within 1.6% and nine in ten within 7%, soft ones worst, but no intensity was compared with a measurement; none of those tests was on a magnet."}, "notes": ["In our tests HSE06's electronic permittivity was 5% below the measured one in MnO, and 7 to 25% below PBEsol+U's in four oxides.", "By symmetry, the optical modes are 7Ag + 5Bg, seen in Raman spectra alone; and 6Au + 9Bu, seen in infrared spectra alone.", "Only a few kinds of bond are examined in naming a mode's motion, so it may also stretch others.", "The magnetic order has less symmetry than the atoms, and the modes are averaged over its domains, so any splitting that it causes is left out.", "The lines are at their harmonic, transverse frequencies. Stability away from Γ wasn't calculated. Intensities are areas, averaged over directions and for a mole of the formula as it's written. A relative one has the largest as 100, and is null where symmetry forbids the line. Brackets give the direction of the field that is absorbed. Only the main shares of the kinetic energy are given.", "The remaining notes are on the crystal's structure and ground state.", "In our tests on oxides, the gap in r²SCAN with a U missed measured ones by 0.5 eV on average, and was about as often too wide as too narrow.", "r²SCAN+U can choose the wrong magnetic order, or give one to a crystal that really has none."], "caution": "Some of these results are doubtful; see the notes after them.", "values": {"infrared_active_lines": 15, "strongest_line_cm-1": 423, "its_intensity_km_per_mol": 1209, "total_intensity_km_per_mol": 9755, "highest_polar_longitudinal_frequency_cm-1": 698, "lines": [{"frequency_cm-1": 78, "symmetry": "Bg", "relative_intensity": null, "raman_active": true, "kinetic_energy": "O 100%"}, {"frequency_cm-1": 94, "symmetry": "Bg", "relative_intensity": null, "raman_active": true, "kinetic_energy": "O 65%, La 35%"}, {"frequency_cm-1": 135, "symmetry": "Au (∥ b)", "relative_intensity": 63, "raman_active": false, "kinetic_energy": "La 41%, O 38%"}, {"frequency_cm-1": 136, "symmetry": "Ag", "relative_intensity": null, "raman_active": true, "kinetic_energy": "La 100%"}, {"frequency_cm-1": 149, "symmetry": "Bg", "relative_intensity": null, "raman_active": true, "kinetic_energy": "La 64%, O 36%"}, {"frequency_cm-1": 154, "symmetry": "Ag", "relative_intensity": null, "raman_active": true, "kinetic_energy": "La 98%"}, {"frequency_cm-1": 157, "symmetry": "Bu (⊥ b)", "relative_intensity": 35, "raman_active": false, "kinetic_energy": "La 43%, Zn 26%, O 21%"}, {"frequency_cm-1": 172, "symmetry": "Bu (⊥ b)", "relative_intensity": 26, "raman_active": false, "kinetic_energy": "La 41%, Zn 35%"}, {"frequency_cm-1": 211, "symmetry": "Au (∥ b)", "relative_intensity": 45, "raman_active": false, "kinetic_energy": "Zn 68%, O 29%"}, {"frequency_cm-1": 218, "symmetry": "Bu (⊥ b)", "relative_intensity": 84, "raman_active": false, "kinetic_energy": "Zn 57%, O 35%"}, {"frequency_cm-1": 239, "symmetry": "Bu (⊥ b)", "relative_intensity": 95, "raman_active": false, "kinetic_energy": "Zn 51%, O 35%"}, {"frequency_cm-1": 257, "symmetry": "Au (∥ b)", "relative_intensity": 17, "raman_active": false, "kinetic_energy": "O 91%"}, {"frequency_cm-1": 272, "symmetry": "Ag", "relative_intensity": null, "raman_active": true, "kinetic_energy": "O 97%"}, {"frequency_cm-1": 294, "symmetry": "Au (∥ b)", "relative_intensity": 1, "raman_active": false, "kinetic_energy": "O 97%"}, {"frequency_cm-1": 376, "symmetry": "Bu (⊥ b)", "relative_intensity": 12, "raman_active": false, "kinetic_energy": "O 84%"}, {"frequency_cm-1": 392, "symmetry": "Bg", "relative_intensity": null, "raman_active": true, "kinetic_energy": "O 99%"}, {"frequency_cm-1": 399, "symmetry": "Au (∥ b)", "relative_intensity": 40, "raman_active": false, "kinetic_energy": "Mn 56%, O 42%"}, {"frequency_cm-1": 407, "symmetry": "Bu (⊥ b)", "relative_intensity": 59, "raman_active": false, "kinetic_energy": "Mn 52%, O 47%"}, {"frequency_cm-1": 412, "symmetry": "Ag", "relative_intensity": null, "raman_active": true, "kinetic_energy": "O 100%"}, {"frequency_cm-1": 423, "symmetry": "Bu (⊥ b)", "relative_intensity": 100, "raman_active": false, "kinetic_energy": "Mn 50%, O 49%"}, {"frequency_cm-1": 439, "symmetry": "Ag", "relative_intensity": null, "raman_active": true, "kinetic_energy": "O 100%"}, {"frequency_cm-1": 495, "symmetry": "Ag", "relative_intensity": null, "raman_active": true, "kinetic_energy": "O 100%", "motion": "stretches Mn–O"}, {"frequency_cm-1": 502, "symmetry": "Bg", "relative_intensity": null, "raman_active": true, "kinetic_energy": "O 100%", "motion": "stretches Mn–O"}, {"frequency_cm-1": 550, "symmetry": "Bu (⊥ b)", "relative_intensity": 75, "raman_active": false, "kinetic_energy": "O 88%", "motion": "stretches Mn–O"}, {"frequency_cm-1": 555, "symmetry": "Au (∥ b)", "relative_intensity": 93, "raman_active": false, "kinetic_energy": "O 83%, Mn 16%", "motion": "stretches Mn–O"}, {"frequency_cm-1": 587, "symmetry": "Bu (⊥ b)", "relative_intensity": 61, "raman_active": false, "kinetic_energy": "O 90%", "motion": "stretches Mn–O"}, {"frequency_cm-1": 688, "symmetry": "Ag", "relative_intensity": null, "raman_active": true, "kinetic_energy": "O 100%", "motion": "stretches Mn–O"}]}, "structure": {"cell": {"a": 9.515, "b": 5.475, "c": 5.561, "beta": 125.34}, "sites": [["La", "4i", 0.2497, 0, 0.7436], ["Zn", "2a", 0, 0, 0], ["Mn", "2d", 0, 0.5, 0.5], ["O", "4i", 0.2608, 0, 0.185], ["O", "8j", 0.0417, 0.2579, 0.3035]], "relaxed_in": "r²SCAN+U (U = 1.7 eV on Mn)", "starting_structure": "a calculated one from the Alexandria database"}, "ground_state": {"method": "r²SCAN+U", "program": "dft", "energy_above_hull_meV_per_atom": 0, "magnetic_order": "antiferromagnetic"}, "notes_on_the_results": {"notes": ["The second strongest line, at 239 cm⁻¹, is 95% as strong as the strongest, so a small error could make them change places.", "The Born charges, as means over directions and each element's atoms, are 4.33 for La, 2.86 for Zn, 3.96 for Mn and −2.58 for O. A line's dipole needn't follow from the mean Born charges, since their principal values run from −3.51 to −1.97 for O."]}, "run_times": {"this_property": ["r²SCAN+U finite-difference Γ-point phonons with their ground state (20 atoms, 75 k-points, spin-polarised): 6.5 min on 16 vCPUs (AMD EPYC).", "r²SCAN+U single point with Berry-phase polarisation, 31 runs (20 atoms, 108 k-points, spin-polarised): 15 to 36 s each on 16 vCPUs (AMD EPYC), summing to 15 min.", "HSE06 single point (20 atoms, 24 k-points, spin-polarised): 41 s on 16 vCPUs (AMD EPYC).", "HSE06 DFPT permittivity and Born charges with their ground state (20 atoms, 24 k-points, further k-points of its own for the field's response, spin-polarised): 4.3 min on 32 vCPUs (AMD EPYC).", "Together these used 8.3 vCPU-hours."]}}